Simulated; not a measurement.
{"fragment": "SiH2Cl", "formula": "SiH2Cl", "covered_by": "PF3*, 5 in the cell, or 4.0 a nm²", "face": "tetragonal MoSi₂(112)", "about": "Part of a network of reactions for the thermal atomic layer deposition of MoSi2 on itself. The slab was cut from the crystal at rev-vdW-DF2's lattice (a = 3.215, c = 7.867 Å), and is 8.3 Å thick, with its lowest 57% of atoms held and Si outermost. In rev-vdW-DF2 it had the lowest surface energy of 19 endings of 9 low-index faces that aren't polar, each in its smallest cell, at chemical potentials midway between those of the film's equilibria with its two neighbouring solids. In rev-vdW-DF2's tests of this slab with Cl, CO and an adatom, a finer k-mesh than the energies' moved an energy of adsorption by up to 0.02 eV (1.8%), a wider cell (where the site was the same) by 0.03 eV (2.3%), and more held layers by 0.09 eV (7.4%), where the percentages are of those energies' mean size. Its outer atoms shift off their symmetric places, in patterns that lie within 0.02 eV a cell of one another. The film is taken to be this form of the crystal, though it may grow in another, or be amorphous.", "method": "Plane-wave PAW DFT in our DFT code. rev-vdW-DF2 made the structures and vibrations, from starts that learned potentials proposed, and r²SCAN+rVV10, optB88-vdW and RPBE are single points on those structures. optB88-vdW is close kin to rev-vdW-DF2, so their agreement shows little. RPBE has no dispersion, so it binds large fragments too weakly, to the slab and to each other. A star marks what is adsorbed. Energies are electronic, with no zero-point energy unless they say so. PET-MAD ran with D3 dispersion. The slab is Mo24Si60, with its lowest 48 atoms held, in a cell of 1.24 nm² by 25 Å, with a dipole correction. Its k-mesh is 2×2 shifted for structures and 3×3 for energies, which are extrapolated from a Gaussian smearing of 0.2 eV. Each energy had a search for lower electronic states. rev-vdW-DF2's also tested for a magnet, and the other methods have spin only where it found one. In a bond or a structure the slab's atoms are marked (s) and the layer's (l), and z is from the slab's highest atom under the layer alone. Atoms count as bonded within 1.22 times the sum of their covalent radii plus 0.1 Å, and hollows of different stacking aren't told apart. Wavenumbers are with the slab held still, so by the reduced mass the stretch of a bond to one of its atoms is too low, by up to about half where that atom is much the lighter. The layer is held still too, so the stretch of a heavy atom's bond to one of its light atoms can be several times too low. The layer's copies are spectators, and whatever the equation names is added to them. Every structure has that same count, which stay whole on the slab but are arranged anew, and its energy is taken against the layer alone, as its own search arranged it, which needn't be the lowest way. What is added can squeeze the spectators into the rest of a small cell, which can cost more than on a wide face at this coverage. Only a metal atom that is added, bare or in a complex, may bond to spectators, and not if one of its ligands is their like. Any other bond to one counts as another species, and so as another step. Whether such a layer would form, or last at a process's temperature, isn't tested here.", "the_layer_alone_in_rev-vdW-DF2": {"copies_by_their_bonds": {"P to 1 Si": 3, "P to 1 Mo and 1 Si": 2}}, "known_errors": ["Against 9 binding energies of H, O and small molecules on Ru, Rh and Ir, derived from measurements, the mean absolute error was 0.33 eV (29% of the mean size) in rev-vdW-DF2, 0.49 (43%) in r²SCAN+rVV10, 0.33 (29%) in optB88-vdW and 0.29 (25%) in RPBE. In rev-vdW-DF2, all of them were too strong. RPBE's error is mostly that of NH₃ and two alkanes, which it binds too weakly or not at all. In rev-vdW-DF2, 7 differences between them of over 0.2 eV (0.61 on average) were 25% off, and 100% had the right sign. So rev-vdW-DF2 missed our pass mark (0.2 eV and 25%, with differences under 50% off and 85% right in sign). Trends between faces are barely tested. No measured case had a halogen, a precursor or a large ligand, or was on Mo or a compound.", "That check is of clean faces. Among spectators only two values were checked, water's binding among O on Ru and CO's barrier to burning among O on Rh (with 0.44 of a layer, against the measured 0.5), and the mean absolute error was 0.18 eV (20% of the mean size) in rev-vdW-DF2, 0.33 (37%) in r²SCAN+rVV10, 0.18 (21%) in optB88-vdW and 0.27 (30%) in RPBE. These are too few for a pass.", "A lower arrangement may exist. A fragment that is no step's reactant has seldom had such a start.", "Of 161 random states and tops on covered faces, a search twice as long from another seed found one lower by over 0.1 eV for 29 (18%), by 1.12 eV at most, and only a higher one for 25. It found one for 1 of the 2 that had none.", "In 14 random cases with no spin in the narrower cells, VASP's r²SCAN+rVV10 gave the saddles' heights over their two ends within 0.008 eV of this program's on average (1.0% of their mean size), and 0.04 eV at worst."], "search": "The learned potential PET-MAD relaxed 68 starts, and then 32 changes to the lowest. Some were set aside, as a spectator rose out of contact with the slab (12 starts); a spectator broke up (4 starts); it broke up (1 start); two spectators came within bonding distance (1 start). Another learned potential relaxed the lowest again. DFT relaxed 5 of the proposed structures.", "reaction": "SiH4(g) + HCl(g) → SiH2Cl* + 1.5 H2(g)", "its_energy_eV": {"covered": {"rev-vdW-DF2": -1.78, "r²SCAN+rVV10": -1.98, "optB88-vdW": -1.86, "RPBE": -0.96, "range": "1.02 eV, 62% of their mean size (0.20 eV without RPBE)", "signs": "agree"}}, "in_rev-vdW-DF2": {"bonded": "Si to 1 Si", "bonds_to_the_slab_Å": {"Si1–Si(s)": [2.37]}, "own_bonds_Å": {"Si1–H2": 1.49, "Si1–H3": 1.49, "Si1–Cl4": 2.09}, "bader_charge_e": 0.02, "bader_charges_e": {"Si1": 2.0, "H2": -0.62, "H3": -0.62, "Cl4": -0.73}, "work_function_eV": {"the_layer_alone": 4.79, "with_it": 4.75}, "wavenumbers_cm-1": "51 76 111 130 283 461 498 670 770 899 2160 2185", "to_the_nearest_spectators_Å": ["Cl4–F(l) 3.12", "Cl4–F(l) 3.30", "Si1–F(l) 3.32"], "structure_Å": "Si1 0.00 0.00 2.29; H2 -0.56 -1.38 2.40; H3 1.13 0.16 3.24; Cl4 -1.48 1.33 2.92; Si(s) 0.47 0.41 0.00; F(l) -1.34 4.32 2.04; F(l) -3.28 -1.43 2.88; F(l) 3.24 -0.53 1.75"}, "notes": ["So that value says nothing of the layer's effect, and isn't given."], "doubts": ["Some of these results are doubtful; see the notes after them."], "notes_on_the_results": {"doubts": ["SiH2Cl*, with the layer, moves an atom of the slab by about 1.32 Å, so it doesn't simply lie on the face as that was cut.", "In rev-vdW-DF2 3 of 5 starts of SiH2Cl* didn't stay as they were. The lowest of those bonded to a spectator, or changed or pushed off one, 0.03 eV below the given state, which may be short-lived."]}, "run_times": ["a search for a fragment's layers with the learned potential PET-MAD (112 atoms): 2,084 s on 16 vCPUs (AMD EPYC).", "anneals by molecular dynamics, and relaxations with a learned potential, and not DFT (104 atoms): 115 s on one shared H100.", "relaxations with a learned potential, and not DFT, 2 runs (104 to 108 atoms): 2 s each on one shared H100.", "rev-vdW-DF2 relaxation of a slab in our DFT code, 10 runs (104 to 108 atoms): 192 to 1,489 s each on 16 vCPUs (AMD EPYC, Intel Xeon).", "rev-vdW-DF2 single point on a slab in our DFT code, with a search for lower electronic states, 5 runs (104 to 108 atoms): 20 to 881 s each on 16 vCPUs (AMD EPYC, Intel Xeon).", "a search for a fragment's poses with the learned potential PET-MAD (88 atoms): 205 s on 16 vCPUs (AMD EPYC).", "a search for a fragment's poses among spectators with the learned potential PET-MAD (108 atoms): 705 s on 16 vCPUs (Intel Xeon).", "r²SCAN+rVV10 single point on a slab in our DFT code, with a search for lower electronic states, 3 runs (104 to 108 atoms): 106 to 238 s each on 16 vCPUs (AMD EPYC, Intel Xeon).", "optB88-vdW single point on a slab in our DFT code, with a search for lower electronic states, 3 runs (104 to 108 atoms): 40 to 73 s each on 16 vCPUs (AMD EPYC).", "RPBE single point on a slab in our DFT code, with a search for lower electronic states, 3 runs (104 to 108 atoms): 30 to 51 s each on 16 vCPUs (AMD EPYC, Intel Xeon).", "rev-vdW-DF2 force constants of an adsorbate by finite differences in our DFT code (108 atoms): 507 s on 16 vCPUs (Intel Xeon)."]}